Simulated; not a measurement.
{"formula": "Y3MgAlS7", "space_group": "P6_3", "property": "band gap under pressure", "method": {"name": "r²SCAN, from cells of slightly less and more volume with the shape and atoms relaxed, at 0 K", "program": "dft", "known_error": "In our tests of r²SCAN on nine mostly stiff crystals without moments, the gap's dE/d ln V was on average 1.0 eV from the measured one and its dE/dP 7 meV per GPa, though a soft crystal's error per GPa can be many times that."}, "notes": ["The remaining notes are on the crystal's structure and ground state.", "The gap in r²SCAN is typically 20 to 30% too narrow, by our tests."], "caution": "Some of these results are doubtful; see the notes after them.", "values": {"gap_slope_with_pressure_meV_per_GPa": -4.7, "gap_slope_with_log_volume_eV": 0.29, "least_direct_gap_slope_with_log_volume_eV": -0.17, "hydrostatic_bulk_modulus_GPa": 61.3}, "structure": {"cell": {"a": 9.7, "c": 6.163}, "sites": [["Y", "6c", 0.1521, 0.3811, 0], ["Mg", "2a", 0, 0, 0.3305], ["Al", "2b", "1/3", "2/3", 0.4237], ["S", "2b", "1/3", "2/3", 0.7867], ["S", "6c", 0.0937, 0.5734, 0.2677], ["S", "6c", 0.1054, 0.2428, 0.5907]], "relaxed_in": "r²SCAN", "starting_structure": "a guess, made by putting other elements into another crystal's structure, and relaxing or resizing it with learned potentials"}, "ground_state": {"method": "r²SCAN", "program": "dft", "energy_above_hull_meV_per_atom": 18, "band_gap_eV": 2.94, "magnetic_order": "none"}, "notes_on_the_results": {"notes": ["With 2% less and more volume (steps of 0.02 in ln V), and the shape and atoms relaxed, the pressure changes by +1.30 and −1.15 GPa, which is a bulk modulus of 61.3 GPa. Each 1% of volume changes a by 0.35% and c by 0.30%.", "The r²SCAN gap changes by −5 meV when squeezed and by +6 meV when stretched, so dE/d ln V is 0.29 eV and dE/dP is −4.7 meV per GPa.", "The least direct gap changes by +5 meV when squeezed and by −2 meV when stretched, so its dE/d ln V is −0.17 eV and its dE/dP is 2.8 meV per GPa. The two sides differ, so that slope is rough.", "A slope of under 1 eV in the volume is within the method's error, so even its sign is unsure."]}, "run_times": {"this_property": ["r²SCAN relaxation in a fixed cell, 5 runs (24 atoms, 96 k-points): from 25 s (3 steps) to 45 s (5 steps) on 16 vCPUs (AMD EPYC), summing to 2.7 min.", "r²SCAN single point with band energies, 3 runs (24 atoms, 36 k-points, bands at 34 k-points): 15 to 19 s each on 16 vCPUs (AMD EPYC), summing to 52 s.", "Together these used 58 vCPU-minutes."]}}